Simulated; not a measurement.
{"formula": "EuAgSb", "space_group": "P6_3/mmc", "property": "magnetic moments under pressure", "method": {"name": "r²SCAN+rVV10, from cells of slightly less and more volume with the shape and atoms relaxed, at 0 K", "program": "dft", "known_error": "In our tests of r²SCAN on three strongly magnetic metals, the net moment's fall with pressure was within 12% of the measured one in two of them, but three times too small in YFe₂, and in 29 crystals whose d ln m/d ln V was 1 or more, another meta-GGA found no magnetic order in half, and typically differed by a factor of two in the rest."}, "notes": ["The values leave out spin–orbit coupling.", "The remaining notes are on the crystal's structure and ground state.", "r²SCAN puts Eu's filled 4f levels too high, which narrows the gap of a compound of divalent Eu or closes it, and its volume can be 5% too small."], "caution": "The crystal's structure or ground state is in some doubt; see the notes after the results.", "values": {"log_moment_slope_with_log_volume": -0.01, "hydrostatic_bulk_modulus_GPa": 46.1}, "measured": ["The measured bulk modulus is 48.9 GPa, from ultrasonic speeds of sound, on a polycrystal (Chen et al., Nature Communications, 2021).", "Crystals usually soften as they warm, so a modulus that is measured at room temperature tends to lie below the true one at 0 K.", "Measured: bulk modulus 48.9 GPa (hexagonal, Ag site fully occupied, ceramic, ultrasonic sound velocities)."], "structure": {"cell": {"a": 4.745, "c": 8.111}, "sites": [["Eu", "2a", 0, 0, 0], ["Ag", "2c", "1/3", "2/3", 0.25], ["Sb", "2d", "1/3", "2/3", 0.75]], "relaxed_in": "r²SCAN+rVV10", "starting_structure": "a measured one from the Crystallography Open Database"}, "ground_state": {"method": "r²SCAN+rVV10", "program": "dft", "energy_above_hull_meV_per_atom": 0, "magnetic_order": "ferromagnetic"}, "notes_on_the_results": {"notes": ["With 2% less and more volume (steps of 0.02 in ln V), and the shape and atoms relaxed, in the same magnetic order, the pressure changes by +0.96 and −0.89 GPa, which is a bulk modulus of 46.1 GPa. Each 1% of volume changes a by 0.15% and c by 0.70%.", "The integral of the spin density's size, which is 2.39 μB per atom, changes by +0.02% when squeezed and by −0.01% when stretched, so d ln m/d ln V is −0.01. The net moment doesn't change.", "The remaining notes are on the crystal's structure and ground state.", "Spin–orbit coupling takes the ground state's density of states at the Fermi level from 0.16 to 0.39 per eV per atom.", "r²SCAN+rVV10 can choose the wrong magnetic order in a metal."]}, "run_times": {"this_property": ["r²SCAN+rVV10 relaxation in a fixed cell, 5 runs (6 atoms, 726 k-points, spin-polarised, 1 step): 14 to 16 s each on 16 vCPUs (AMD EPYC), summing to 76 s."]}}